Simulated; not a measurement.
{"formula": "Y4Rh", "space_group": "I4_1/amd", "property": "magnetic ground state among collinear orders", "method": {"name": "r²SCAN", "program": "dft", "known_error": "On metals with no moment on V to Ni or in an f shell in our tests, it told rightly whether a magnet has a net moment or is an antiferromagnet in 4 of 7, gave moments to 7 of 18 that have no magnetic order, and made weak magnets' moments several times too large. Its competing phases and elements may have used any of our builds. Put on one zero, their energies agreed within 0.13 meV per atom in nine of ten, but about one magnetic run in fifty ended in another state."}, "notes": ["The moments are spins alone, and a site's is that within a sphere whose radius is about 0.4 of its atom's shortest bond.", "The polarisation is averaged over about 0.1 eV."], "caution": "Some of these results are doubtful; see the notes after them.", "structure": {"origin_choice": 2, "cell": {"a": 8.553, "c": 8.191}, "sites": [["Y", "16h", 0, 0.0497, 0.2092], ["Rh", "4a", 0, 0.75, 0.125]], "relaxed_in": "r²SCAN", "starting_structure": "a calculated one from the Alexandria database"}, "values": {"magnetic_order": "ferromagnetic", "kind_of_order_is_decided_in_this_method": false, "net_moment_μB_per_formula_unit": 0.97, "magnetisation_T": 0.076, "site_moments_μB": {"Y": 0.06}, "spin_polarisation_at_fermi_level_percent": 5, "list_of_orders": [{"order": "parallel spins", "energy_meV_per_magnetic_atom": 0}, {"order": "no moments", "energy_meV_per_magnetic_atom": 21}]}, "ground_state": {"method": "r²SCAN", "program": "dft", "energy_above_hull_meV_per_atom": 39}, "notes_on_the_results": {"notes": ["By their coarse meshes of k-points, the list's energies can be several meV off.", "The crystal's relaxation began in space group I-42d with 10 atoms in the primitive cell, and ended within 0.03 Å of the higher symmetry of space group I4_1/amd.", "Another structure of this formula, one built by analogy with a form of Nd₄Rh, in space group Pm, lies 13 meV per atom below the crystal.", "The magnetic order is undecided, since a rougher run with opposed spins, which are slight within the atomic spheres, ended near or below parallel spins and wasn't followed up. The values are for the lowest of the other states. DFT often gives a metal weak moments that the real one lacks, so this one's may not be real.", "No state is clearly lower than this one, of those found from eight collinear starts. The list's distances and energies, per Y, are from rougher runs with fewer k-points, on the structure relaxed from parallel spins. With the two compared states relaxed and with the full k-points, the best other state lies 21 meV per Y higher. Most of the moment lies outside the spheres of the atoms that count as magnetic, so these energies aren't couplings between those atoms' spins. One rougher run, whose opposed spins are slight within the atomic spheres, ended 3.9 meV per Y above parallel spins, and isn't counted among the other states. So parallel spins may lead by less or not at all."]}}